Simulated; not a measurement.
{"subject": "Diffusion of one Mo adatom at a close-packed step, with In in every second site of its edge, of Mo(110)", "series": ["Mo adatoms at a close-packed step of Mo(110), with a solute in its edge, in which the solute changes"], "substrate": "The cell has In₂Mo₇₈ and one adatom, in 10.89 × 11.76 Å at 90°, and is 24.7 Å high. It was cut from the bcc crystal (a = 3.143 Å in r²SCAN+rVV10), with close-packed rows along x, and its lowest 40 atoms are held. The slab is the vicinal (5 4 1) face, whose straight steps have no kinks and lie only four or five rows apart. The added element's arrangement is a chosen model, and wasn't compared with others, such as mixed, clustered or misfitted ones. The clean slab was relaxed in each semilocal method, also from one random shake, which found nothing lower by over 0.02 eV. No other reconstruction was tried, whatever the real face does.", "method": {"r²SCAN+rVV10": "Plane-wave PAW in the DFT code, with a cutoff of 450 eV (the middle of a smooth one), 3 × 3 k-points centred on Γ, Gaussian smearing of 0.15 eV extrapolated to zero, and a dipole correction. Spin is collinear, with a free moment. Each site and saddle is converged to 0.03 eV/Å on DFT's own forces, and each saddle's DFT curvature along its path is negative or nearly zero, unless a doubt says otherwise. Forces had an SCF tolerance of 1e-6 eV an atom, which is looser than the default. Each energy had the default, and the program's search for lower electronic states. In a magnetic slab that search keeps the order of the slab's moments.", "PBEsol": "Converged in the same way at its own lattice constant (-0.4%), with a cutoff of 420 eV. Its points began at r²SCAN+rVV10's, and it had no search of its own for other sites or paths.", "RPBE": "Converged in the same way at its own lattice constant (+1.0%), with a cutoff of 420 eV. Its points began at r²SCAN+rVV10's, and it had no search of its own for other sites or paths.", "search": "The learned potential PET-MAD-S v1.6.0 and then PET-OMAD-S v1.0.0, corrected to this case's 66 r²SCAN+rVV10 points, proposed the structures. From 34 unlike places it found 7 sites and traced 11 paths between sites, and 3 exchanges with one surface atom, of which DFT followed the lowest if it came within about 0.6 eV of the hops. Every energy here is DFT's, but which sites a saddle joins, and the stability of each point in other directions, rest on that corrected potential.", "left_out": "The energies have no zero-point or thermal part, and no spin–orbit coupling. The cell is neutral, and the surface has no defects but those named."}, "known_errors": ["Against 5 measured barriers along steps, r²SCAN+rVV10's median error is 35% (0.27 eV), and against 10 measured Ehrlich–Schwoebel barriers it is 0.15 eV (120% of their mean size), with 0.68 eV the worst. PBEsol's are 39% and 136%, and RPBE's 30% and 98%. Always guessing the median measured value would err by 18% and 0.05 eV (44%), so both miss our marks. It was noticed afterwards that one measured descent probably counts from a trap at the step's brink. Counted so, r²SCAN+rVV10's median error falls to 0.10 eV (85%), which still misses. Real steps have kinks, at which descent can be easier. On flat faces, mostly of metals, r²SCAN+rVV10's barriers have a median error of 26% against 87 measurements, which misses our mark of 20%.", "Against 26 measured adsorption energies of metal atoms, nearly all on metals, r²SCAN+rVV10's median error is 26% (0.53 eV; always guessing the measured median gives 15%), and it binds too strongly in 21. That misses our mark of 10%.", "A harder search from other starts, begun on another potential, was made for 7 random cases of this sort (1 slower one had not ended, and may do worse). It changed none of 27 barriers by over 0.03 eV, and 1 more had a value in only one of the searches. Rearranged structures are only met by chance, and it met one over 0.1 eV below the usual search's lowest in none of those cases.", "In 4 random cases at steps, one more layer with a finer k-mesh and more vacuum changed barriers by a mean of 0.02 eV (4% of their mean size) and at most 0.05 eV, and adsorption energies by a mean of 0.01 eV (1% or less of their mean size) and at most 0.01 eV. It changed one case's Ehrlich–Schwoebel barriers by more, from +0.09 to -0.06 eV by a hop, and from -0.07 to -0.16 by exchange. Wider terraces weren't tried. "], "meanings": "An adsorption energy is from the clean slab and the free atom, and is negative where the atom binds. The terrace's hop runs along the step, between the first and second rows behind the edge's own. A barrier for descending counts from the lowest site at the brink, or from the terrace's if the brink has none. An Ehrlich–Schwoebel barrier is the descent's saddle less that of the terrace's hop. In an exchange the adatom takes the place of an atom of the edge, and pushes it out to the step's foot. Exchange on the terrace and along the foot isn't covered, though on some (100) faces it is the terrace's easier move.", "doubts": ["Some of these results are doubtful; see the notes after them."], "energies_eV": {"barrier for hopping on the terrace": {"r²SCAN+rVV10": 0.578, "PBEsol": 0.607, "RPBE": 0.563}, "barrier for hopping along the step's foot": {"r²SCAN+rVV10": 0.845, "PBEsol": 0.876, "RPBE": 0.812}, "barrier for descending by a hop": {"r²SCAN+rVV10": 2.014, "PBEsol": 2.355, "RPBE": 2.0}, "Ehrlich–Schwoebel barrier, by a hop": {"r²SCAN+rVV10": 1.911, "PBEsol": 2.173, "RPBE": 1.862}, "barrier for descending by exchange": {"r²SCAN+rVV10": 0.657, "PBEsol": 0.63, "RPBE": 0.675}, "Ehrlich–Schwoebel barrier, by exchange": {"r²SCAN+rVV10": 0.553, "PBEsol": 0.448, "RPBE": 0.537}, "energy at the step's foot, from the terrace": {"r²SCAN+rVV10": -0.655, "PBEsol": -0.677, "RPBE": -0.516}, "adsorption energy at the step's foot": {"r²SCAN+rVV10": -5.387, "PBEsol": -6.514, "RPBE": -5.13}, "adsorption energy in the rearranged structure": {"r²SCAN+rVV10": -5.824}}, "agreement_between_methods": ["The barrier for hopping along the step's foot spans 0.064 eV among these 3 methods, or 8% of their mean size.", "The adsorption energy at the step's foot spans 1.384 eV among these 3 methods, or 24% of their mean size.", "Of descent by a hop and descent by exchange, descent by exchange is lower in r²SCAN+rVV10, PBEsol and RPBE.", "They agree on the sign of each energy that more than one of them gives."], "rates_per_second": {"about": "At 25, 100, 250 and 400 °C, for crossing one copy of that saddle from the site that its barrier counts from, by transition-state theory with no tunnelling or recrossing. Every method takes r²SCAN+rVV10's prefactors, which treat the adatom alone, on a held slab, as a quantum harmonic oscillator. The prefactors haven't been checked against measurements, and an error of 0.1 eV in a barrier changes a rate 49-fold at 25 °C and 5.6-fold at 400 °C.", "hopping on the terrace": {"prefactor": "1.9e12, 1.9e12, 1.9e12, 1.9e12 (from vibrations of 1.7, 4.1 and 7.1 THz at the site, and 3.7 and 7.1 THz across the saddle)", "r²SCAN+rVV10": "3.2e2, 2.9e4, 5.0e6, 8.7e7", "PBEsol": "1.0e2, 1.2e4, 2.6e6, 5.3e7", "RPBE": "5.7e2, 4.6e4, 7.0e6, 1.1e8", "fastest_over_slowest": "5.5, 3.9, 2.7, 2.1"}, "hopping along the step's foot": {"prefactor": "1.9e12, 1.9e12, 1.9e12, 1.9e12 (from vibrations of 2.4, 3.6 and 6.5 THz at the site, and 4.3 and 6.7 THz across the saddle)", "r²SCAN+rVV10": "1.0e-2, 7.4e0, 1.4e4, 9.0e5", "PBEsol": "3.0e-3, 2.8e0, 7.0e3, 5.3e5", "RPBE": "3.6e-2, 2.1e1, 2.9e4, 1.6e6", "fastest_over_slowest": "12, 7.3, 4.1, 3"}, "descending by a hop": {"prefactor": "1.0e13, 1.0e13, 1.0e13, 1.0e13 (from vibrations of 2.5, 3.5 and 6.9 THz at the site, and 1.6 and 3.8 THz across the saddle)", "r²SCAN+rVV10": "9.5e-22, 6.5e-15, 4.0e-7, 8.4e-3", "PBEsol": "1.6e-27, 1.6e-19, 2.1e-10, 2.3e-5", "RPBE": "1.6e-21, 1.0e-14, 5.5e-7, 1.1e-2", "fastest_over_slowest": "1.0e6, 6.2e4, 2.6e3, 4.5e2"}, "descending by exchange": {"prefactor": "1.9e12, 1.9e12, 1.9e12, 1.9e12 (assumed to be that for hopping on the terrace, so these rates may be tenfold off or more)", "r²SCAN+rVV10": "1.5e1, 2.5e3, 8.7e5, 2.2e7", "PBEsol": "4.2e1, 5.8e3, 1.6e6, 3.6e7", "RPBE": "7.2e0, 1.4e3, 5.8e5, 1.6e7", "fastest_over_slowest": "5.8, 4.1, 2.7, 2.2"}}, "sites_and_saddles_in_r²SCAN+rVV10": {"terrace site": {"nearest_neighbours_A": "1 Mo at 2.36, 1 Mo at 2.37, 1 Mo at 2.74", "distance_beyond_the_edge's_row_A": -3.78, "height_over_the_edge's_row_A": 1.94, "most_displaced_atom_of_the_slab": "Mo, by 0.10 Å", "adatom's_Bader_charge_e": -0.12, "adatom's_Hirshfeld_moment_muB": 0.0, "cell's_moment_muB": 1.26, "change_in_the_work_function_eV": -0.31, "atoms_around_the_adatom_A": "Mo 0.00 0.00 0.00; Mo -0.83 -1.62 -1.51; Mo 0.99 0.85 -1.98; Mo -1.77 0.90 -1.89; Mo 1.90 -1.67 -1.47; Mo 0.06 -0.80 -3.87"}, "saddle on the terrace": {"energy_over_the_terrace_site_eV": 0.578, "nearest_neighbours_A": "1 Mo at 2.32, 1 Mo at 2.36", "distance_beyond_the_edge's_row_A": -3.67, "height_over_the_edge's_row_A": 1.96, "most_displaced_atom_of_the_slab": "Mo, by 0.11 Å", "adatom's_Bader_charge_e": -0.08, "adatom's_Hirshfeld_moment_muB": 0.0, "cell's_moment_muB": 1.34, "change_in_the_work_function_eV": -0.27, "adatom's_rough_share_of_the_motion_along_the_path": 0.94, "atoms_around_the_adatom_A": "Mo 0.00 0.00 0.00; Mo -0.43 1.05 -2.02; Mo 0.50 -1.68 -1.58; Mo -2.19 -1.42 -1.51; Mo 2.26 0.92 -1.94; Mo 3.18 -1.49 -1.54; Mo -3.17 1.00 -1.99; Mo -1.35 -0.71 -3.88; Mo 1.38 -0.67 -3.88"}, "site at the brink": {"energy_over_the_terrace_site_eV": 0.474, "nearest_neighbours_A": "1 Mo at 2.35, 1 Mo at 2.37, 1 Mo at 2.68", "distance_beyond_the_edge's_row_A": -1.28, "height_over_the_edge's_row_A": 1.88, "most_displaced_atom_of_the_slab": "Mo, by 0.10 Å", "adatom's_Bader_charge_e": -0.09, "adatom's_Hirshfeld_moment_muB": -0.01, "cell's_moment_muB": 1.18, "change_in_the_work_function_eV": -0.3, "atoms_around_the_adatom_A": "Mo 0.00 0.00 0.00; Mo -0.56 -1.67 -1.55; Mo 1.04 0.88 -1.94; Mo -1.71 0.84 -1.88; In 2.16 -1.78 -0.99; In -3.28 -1.80 -1.07; Mo 0.17 -0.85 -3.82; Mo 0.09 3.36 -2.40"}, "saddle of the descent by a hop": {"energy_over_the_terrace_site_eV": 2.488, "nearest_neighbours_A": "1 Mo at 2.27", "distance_beyond_the_edge's_row_A": 1.02, "height_over_the_edge's_row_A": 2.03, "most_displaced_atom_of_the_slab": "In, by 0.11 Å", "adatom's_Bader_charge_e": 0.15, "adatom's_Hirshfeld_moment_muB": 3.13, "cell's_moment_muB": 4.2, "change_in_the_work_function_eV": -0.35, "adatom's_rough_share_of_the_motion_along_the_path": 0.97, "atoms_around_the_adatom_A": "Mo 0.00 0.00 0.00; Mo 0.24 0.66 -2.16; In -2.48 0.43 -1.56; In 2.94 0.43 -1.60; Mo -0.92 3.08 -2.52; Mo -0.91 -1.15 -3.85"}, "saddle of the descent by exchange": {"energy_over_the_terrace_site_eV": 1.131, "nearest_neighbours_A": "1 Mo at 2.33, 1 Mo at 2.49, 1 Mo at 2.52", "distance_beyond_the_edge's_row_A": -0.96, "height_over_the_edge's_row_A": 1.44, "most_displaced_atom_of_the_slab": "Mo, by 0.80 Å", "adatom's_Bader_charge_e": -0.09, "adatom's_Hirshfeld_moment_muB": 0.0, "cell's_moment_muB": 1.27, "change_in_the_work_function_eV": -0.25, "adatom's_rough_share_of_the_motion_along_the_path": 0.28, "atoms_around_the_adatom_A": "Mo 0.00 0.00 0.00; Mo -0.29 -2.01 -1.14; Mo -1.45 1.26 -1.59; Mo 1.38 1.39 -1.58; In 2.45 -1.33 -0.71; In -2.94 -1.28 -0.65; Mo 0.43 -0.51 -3.26; Mo -2.29 -0.45 -3.42"}, "site at the step's foot": {"energy_over_the_terrace_site_eV": -0.655, "nearest_neighbours_A": "1 Mo at 2.37, 1 Mo at 2.57, 1 Mo at 2.67, 1 Mo at 2.84", "distance_beyond_the_edge's_row_A": 2.58, "height_over_the_edge's_row_A": -0.13, "most_displaced_atom_of_the_slab": "Mo, by 0.12 Å", "adatom's_Bader_charge_e": -0.1, "adatom's_Hirshfeld_moment_muB": 0.01, "cell's_moment_muB": 1.42, "change_in_the_work_function_eV": -0.08, "atoms_around_the_adatom_A": "Mo 0.00 0.00 0.00; Mo 0.69 0.78 -2.13; Mo -1.16 -1.68 -1.57; Mo -0.98 2.46 -0.31; Mo 1.57 -1.77 -1.57; Mo -2.12 0.81 -1.97; In 1.76 2.44 0.24; Mo 3.38 0.80 -2.00; Mo -0.28 -0.89 -3.98; Mo -0.23 3.30 -2.53"}, "saddle along the step's foot": {"energy_over_the_terrace_site_eV": 0.19, "nearest_neighbours_A": "1 Mo at 2.35, 1 Mo at 2.36", "distance_beyond_the_edge's_row_A": 2.78, "height_over_the_edge's_row_A": -0.17, "most_displaced_atom_of_the_slab": "In, by 0.24 Å", "adatom's_Bader_charge_e": -0.03, "adatom's_Hirshfeld_moment_muB": 0.0, "cell's_moment_muB": 1.29, "change_in_the_work_function_eV": -0.11, "adatom's_rough_share_of_the_motion_along_the_path": 0.92, "atoms_around_the_adatom_A": "Mo 0.00 0.00 0.00; Mo -0.54 1.03 -2.04; Mo 0.42 -1.63 -1.66; In 0.60 2.81 0.29; Mo 2.15 1.00 -1.93; Mo -2.28 -1.48 -1.57; Mo -2.14 2.78 -0.35; Mo 3.13 -1.52 -1.58; Mo -3.28 1.02 -1.98"}, "rearranged structure": {"energy_over_the_terrace_site_eV": -1.092, "nearest_neighbours_A": "1 Mo at 2.55, 1 Mo at 2.58, 1 Mo at 2.64, 1 Mo at 2.66, 1 Mo at 2.67, 1 In at 2.88, 1 Mo at 3.01", "distance_beyond_the_edge's_row_A": 0.01, "height_over_the_edge's_row_A": 0.1, "most_displaced_atom_of_the_slab": "In, by 2.59 Å, with its neighbours 1 Mo at 2.84, 1 Mo at 2.85, 1 Mo at 2.88, 1 Mo at 3.16, 1 Mo at 3.17, 1 Mo at 3.19 Å", "adatom's_Bader_charge_e": -0.13, "adatom's_Hirshfeld_moment_muB": -0.02, "cell's_moment_muB": 1.1, "change_in_the_work_function_eV": 0.0, "atoms_around_the_adatom_A": "Mo 0.00 0.00 0.00; Mo 0.86 0.76 -2.28; Mo -2.58 -0.02 -0.05; Mo 2.63 -0.05 -0.03; Mo -0.92 -1.81 -1.72; Mo -0.89 2.48 -0.44; In 0.92 -2.63 0.73; Mo -1.83 0.75 -2.27; Mo 1.81 2.44 -0.43; Mo 1.83 -1.76 -1.82"}}, "clean_surface": {"work_function_eV": {"r²SCAN+rVV10": 4.54, "PBEsol": 4.51, "RPBE": 4.24}, "largest_Hirshfeld_moment_of_an_atom_muB": {"r²SCAN+rVV10": 0.33, "PBEsol": 0.0, "RPBE": 0.0}}, "free_atom": {"moment_muB": {"r²SCAN+rVV10": 6.0, "PBEsol": 6.0, "RPBE": 6.0}}, "notes_on_the_results": {"doubts": ["The search met a structure in which the atom has gone beneath the surface, or displaced or reacted with its atoms, and which is 0.44 eV lower in r²SCAN+rVV10. So any barriers are those of a metastable adatom, and the barrier to that structure, which wasn't calculated, may be lower.", "The clean slab is magnetic in r²SCAN+rVV10 (up to 0.33 μB on an atom), but not in PBEsol and RPBE. That magnetism may be an error of the functional, which its values then carry."]}, "run_times": ["r²SCAN+rVV10 relaxation of a bulk metal in the DFT code (1 atoms): 9 s on 8 vCPUs (AMD EPYC).", "r²SCAN+rVV10 relaxation of a clean slab (80 atoms): 1,230 s on 16 vCPUs (AMD EPYC).", "search for sites and paths on the learned potential PET-MAD-S v1.6.0 (81 atoms): 461 s on 8 vCPUs (AMD EPYC).", "r²SCAN+rVV10 single points that steer the search in the DFT code, 14 runs (81 atoms): 529 to 2,164 s each on 16 vCPUs (AMD EPYC).", "search for sites and paths on the learned potential PET-OMAD-S v1.0.0, corrected to the DFT points so far, 5 runs (81 atoms): 224 to 703 s each on 8 vCPUs (AMD EPYC).", "r²SCAN+rVV10 points that settle a minimum, and its search for lower states, in the DFT code, 5 runs (81 atoms): 1,487 to 2,233 s each on 16 vCPUs (AMD EPYC, Intel Xeon).", "r²SCAN+rVV10 points that settle a saddle, and its search for lower states, in the DFT code, 6 runs (81 atoms): 2,301 to 3,243 s each on 16 vCPUs (AMD EPYC).", "r²SCAN+rVV10 single point of a clean slab, with the search for lower states, in the DFT code (80 atoms): 1,235 s on 16 vCPUs (AMD EPYC).", "r²SCAN+rVV10 states of a free atom in the DFT code (1 atoms): 25 s on 8 vCPUs (AMD EPYC).", "r²SCAN+rVV10 single points for the adatom's vibrations in the DFT code, 6 runs (81 atoms): 849 to 1,869 s each on 16 vCPUs (AMD EPYC).", "PBEsol relaxation of a bulk metal in the DFT code (1 atoms): 7 s on 8 vCPUs (AMD EPYC).", "PBEsol relaxation of a clean slab, 2 runs (80 atoms): 105 to 580 s each on 16 vCPUs (AMD EPYC).", "PBEsol single point of a clean slab, with the search for lower states, in the DFT code (80 atoms): 602 s on 16 vCPUs (AMD EPYC).", "PBEsol states of a free atom in the DFT code (1 atoms): 10 s on 8 vCPUs (AMD EPYC).", "PBEsol points that settle a minimum, and its search for lower states, in the DFT code, 3 runs (81 atoms): 590 to 734 s each on 16 vCPUs (AMD EPYC).", "PBEsol points that settle a saddle, and its search for lower states, in the DFT code, 5 runs (81 atoms): 747 to 1,171 s each on 16 vCPUs (AMD EPYC).", "RPBE relaxation of a bulk metal in the DFT code (1 atoms): 7 s on 8 vCPUs (AMD EPYC).", "RPBE relaxation of a clean slab, 2 runs (80 atoms): 101 to 636 s each on 16 vCPUs (AMD EPYC).", "RPBE single point of a clean slab, with the search for lower states, in the DFT code (80 atoms): 543 s on 16 vCPUs (AMD EPYC).", "RPBE states of a free atom in the DFT code (1 atoms): 9 s on 8 vCPUs (AMD EPYC).", "RPBE points that settle a minimum, and its search for lower states, in the DFT code, 3 runs (81 atoms): 647 to 1,022 s each on 16 vCPUs (AMD EPYC).", "RPBE points that settle a saddle, and its search for lower states, in the DFT code, 5 runs (81 atoms): 994 to 1,232 s each on 16 vCPUs (AMD EPYC)."]}